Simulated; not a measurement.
{"formula": "ScHf3Co2", "space_group": "Pmc2_1", "property": "orbital make-up of the electronic states", "method": {"name": "r²SCAN, with Löwdin's projections of the states", "program": "our DFT code", "known_error": "In our tests on 61 crystals, our DFT code and VASP agreed within 0.05 eV on a centre and 1 point on a share nine times in ten, but another choice of orbitals often changes a share by 10 to 60% of itself, and typically moves a centre by 0.1 eV, or by 0.3 for an early metal's d and 0.7 for a metal's p."}, "notes": ["Our DFT code projects the states on free atoms' orbitals, made orthogonal by Löwdin's method, and our own script averages over energy, so counts and shares are approximate.", "A shell's centre is the mean energy of the middle 80% of its filled states, over all its element's atoms, and its marks are the means around their 10% and 90% points. Its count includes its share of the bonds, so a formally empty shell has one too.", "Energies are from the Fermi level, and states are counted down to −12 eV, or −17 for Sc 3d and Hf 5d. A shell may have gaps between its marks, so its centre is a mean and needn't be a level. Weight in a distant band can pull a mark far out, and the centre too.", "Densities of states are of both spins, and are converged to about 5%, except beside narrow peaks and in dips. Those at the Fermi level are averaged over about 0.1 eV, so beside a steep edge they take in its tail.", "The rest of the states lies in shells that aren't named, such as most elements' outer s, or in no orbital, as between the atoms. Most metals' empty p shells aren't projected on, so their neighbours' counts and shares take in part of that weight.", "The d shell of Sc is wide enough to take in part of the neighbours' states, so its weight in the filled states and at the Fermi level can be too high.", "These states are calculated without spin–orbit coupling, which would split Hf 5d.", "The remaining notes are on the crystal's structure and ground state.", "r²SCAN puts the magnetic metals Cr, Fe and Co too low in energy beside many of their compounds, so one that has been made can seem unstable, most of all where that element is among its competing phases."], "values": {"filled_shells": {"Sc 3d": {"electrons_per_atom": 1.8, "centre_eV": -1.62, "lower_mark_eV": -3.3, "upper_mark_eV": -0.2}, "Hf 5d": {"electrons_per_atom": 3.1, "centre_eV": -2.0, "lower_mark_eV": -3.6, "upper_mark_eV": -0.4}, "Co 3d": {"electrons_per_atom": 7.9, "centre_eV": -1.79, "lower_mark_eV": -2.7, "upper_mark_eV": -1.0}}, "states_at_the_fermi_level_per_eV_per_atom": 0.78, "mean_states_per_eV_per_atom_in_ranges_from_the_fermi_level": {"−1.5 to 0 eV": 1.08, "−0.3 to 0 eV": 0.88, "0 to 0.3 eV": 0.69, "0 to 1.5 eV": 0.84}, "shares_at_the_fermi_level_percent": {"Hf 5d": 45, "Co 3d": 21, "Sc 3d": 13, "the rest": 21}, "states_at_the_fermi_level_per_eV_per_atom_of_its_element": {"Sc 3d": 0.63, "Hf 5d": 0.7, "Co 3d": 0.49}}, "structure": {"cell": {"a": 4.41, "b": 7.738, "c": 6.324}, "sites": [["Sc", "2a", 0, 0.0778, 0], ["Hf", "2a", 0, 0.3318, 0.3708], ["Hf", "2b", 0.5, 0.1634, 0.6619], ["Hf", "2b", 0.5, 0.4246, 0.0291], ["Co", "2a", 0, 0.3387, 0.7692], ["Co", "2b", 0.5, 0.1712, 0.2669]], "relaxed_in": "r²SCAN", "starting_structure": "a calculated one from the Alexandria database"}, "ground_state": {"method": "r²SCAN", "program": "our DFT code", "energy_above_hull_meV_per_atom": 65, "magnetic_order": "none"}, "notes_on_the_results": {"notes": ["Within 1.5 eV of the Fermi level the density of states, per eV and atom and averaged over about 0.1 eV, is highest (3.08) at the lower end of that range. Within 1.5 eV of the Fermi level it is lowest (0.25) at +0.80 eV."]}, "run_times": {"this_property": ["Our DFT code, r²SCAN single point with density of states (12 atoms, 240 k-points, 1,485-point k-mesh for the density of states): 82 s on 16 vCPUs (AMD EPYC)."]}}